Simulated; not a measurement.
{"molecule": "SiFClBrI", "what": "The cross section and rate for the ionisation of bromochlorofluoroiodosilane by electrons, with its polarisability, in the gas", "formula": "BrClFISi", "about": "Each species is calculated as one molecule in vacuum, in its lowest form found. Molecules are chosen to fill series, and some have never been made.", "method": {"structure": "The lowest form found of the neutral, a singlet, from starts that the learned potential OrbMol-v2 proposed. It was relaxed in ωB97X-D3(BJ), in PySCF.", "cross_section": "The binary-encounter-Bethe (BEB) model of Kim and Rudd (Phys. Rev. A 50, 3954), a formula with no fitted constant, on the binding and kinetic energies of Hartree–Fock orbitals from PySCF 2.15.1. Those are in def2-TZVP. The level with the largest share (92%) of the orbital that ωB97X-D3(BJ)'s ion lacks is moved to ωB97M-V's vertical ionisation energy, as is any that lies above that, and the others keep Hartree–Fock's energies, which are often too deep. The rates depend strongly on those levels, so they're rougher than the peak. It's the total over all the ions that a collision gives, but leaves out excitation followed by autoionisation. Orbitals of like energies are listed together. Atoms beyond Ne have that basis uncontracted, and SBKJC core potentials, after Huo and Kim (Chem. Phys. Lett. 319, 576). Ionisation from those cores is left out.", "on_G₀W₀'s_levels": "The same sum, on ωB97X-D3(BJ)'s orbitals in that basis, with their binding energies from PySCF's G₀W₀ (density-fitted, by analytic continuation), and with no level moved. Each estimates a band of the photoelectron spectrum, without spin–orbit coupling, though beyond about 20 eV a real band often breaks up into satellites. Levels that DFT puts deeper than 40 eV only keep DFT's energies, and are marked so. A level's make-up is Löwdin's, in the free atoms' orbitals.", "dipole_and_polarisability": "ωB97M-V without its VV10 term, in PySCF, with all electrons in x2c-TZVPPall and diffuse functions. The polarisability is the electronic part alone, from the dipole in small static fields."}, "checks_against_measurements": ["On 13 measured peak cross sections of main-group molecules (etchants, CO2 and halides of Si, Ga, Ge and Sn), BEB on Hartree–Fock's levels is off by a mean of 1.54 Å² (20.6%), and it misses the limits that were set beforehand (20% in values, 50% in their differences, and 85% of those with the right sign). Its mean signed error is -9.8%, and its largest is 3.71 Å². Its differences between related molecules are 38% off, and 10 of the 11 that are clearly not zero have the right sign. On those 13, BEB on G₀W₀'s levels is off by 22.7%, and misses the limits too. On 7 more (alcohols, oxides of nitrogen and C2H2), which are too few to judge, the two are off by 12.5% and 20.6%, or 16.1% and 19.5% with a rough value for SiMe4.", "The rates, and the cross sections away from the peak, aren't checked.", "On 240 measured photoelectron bands up to 20 eV, of 50 small closed-shell molecules with no metal (matched in order), G₀W₀ is off by a mean of 0.24 eV (1.6%) and at most 1.0 eV, which passes the limit of 3% that was set beforehand. On 58 measured first bands of closed shells, many with heavy atoms, G₀W₀ is off by a mean of 0.15 eV (1.3%) and at most 0.5 eV, which passes the limit of 3% that was set beforehand. Radicals' aren't checked.", "On 16 measured polarisabilities (of hydrides, halides, three metallocenes and OsO4), ωB97M-V is off by a mean of 0.31 Å³ (3.6%), which passes the limit of 6% that was set beforehand, as do its trends. It had no case like this one, so this counts as unchecked."], "vertical_ionisation_energy_eV": {"ωB97M-V": 10.19, "PBE0-D3(BJ)": 10.03, "r²SCAN-D4": 9.89, "B2GP-PLYP-D3(BJ)": 10.19, "CCSD(T)": 10.26}, "Hartree–Fock_orbitals_[binding_eV,kinetic_eV,electrons]": [[10.8, 14.7, 2, "moved to the ionisation energy"], [11.0, 14.4, 2], [12.2, 18.8, 4], [12.9, 20.8, 2], [13.8, 23.5, 2], [14.5, 21.1, 2], [15.0, 24.5, 2], [17.5, 28.7, 2], [19.2, 76.6, 4], [21.4, 65.3, 2], [25.4, 11.0, 2], [29.1, 13.3, 2], [31.0, 14.0, 2], [44.3, 102.2, 2], [716.3, 1013.4, 2]], "BEB_cross_section_Å²": {"12 eV": 0.504, "15 eV": 2.37, "20 eV": 5.88, "30 eV": 10.5, "50 eV": 13.9, "70 eV": 14.4, "100 eV": 13.7, "200 eV": 10.6, "500 eV": 6.09, "1000 eV": 3.66}, "its_peak": {"eV": 68, "Å²": 14.4}, "BEB_rate_coefficient_for_Maxwellian_electrons_m³_per_s": {"kT = 2 eV": {"value": 3.5e-16, "with_the_methods'_highest_and_lowest_ionisation_energies": [3.4e-16, 3.8e-16]}, "kT = 3 eV": {"value": 3.1e-15, "with_the_methods'_highest_and_lowest_ionisation_energies": [3e-15, 3.2e-15]}, "kT = 5 eV": {"value": 2.1e-14, "with_the_methods'_highest_and_lowest_ionisation_energies": [2e-14, 2.1e-14]}, "kT = 10 eV": {"value": 1.1e-13, "with_the_methods'_highest_and_lowest_ionisation_energies": [1.1e-13, 1.1e-13]}}, "on_G₀W₀'s_levels": {"G₀W₀_levels_[binding_eV,kinetic_eV,electrons,make-up]": [[10.5, 15.5, 4, "84% I 5p"], [11.7, 19.6, 4, "69% Br 4p"], [12.2, 22.3, 2, "41% Cl 3p, 29% Br 4p"], [13.0, 24.7, 2, "78% Cl 3p"], [13.6, 25.7, 2, "43% Cl 3p, 20% I 5p"], [14.1, 32.3, 2, "33% Cl 3p, 32% Br 4p"], [16.3, 47.2, 2, "43% F 2p"], [16.8, 65.6, 4, "73% F 2p"], [19.1, 54.3, 2, "55% F 2p"], [22.0, 10.9, 2, "78% I 5s"], [25.0, 13.7, 2, "74% Br 4s"], [26.3, 14.0, 2, "71% Cl 3s"], [38.0, 102.2, 2, "85% F 2s"], [674.5, 1012.8, 2, "100% F 1s", "DFT's"]], "BEB_cross_section_Å²": {"12 eV": 0.565, "15 eV": 2.81, "20 eV": 6.6, "30 eV": 11.6, "50 eV": 15.3, "70 eV": 15.8, "100 eV": 15.0, "200 eV": 11.5, "500 eV": 6.61, "1000 eV": 3.97}, "its_peak": {"eV": 66, "Å²": 15.8}, "BEB_rate_coefficient_for_Maxwellian_electrons_m³_per_s": {"kT = 2 eV": 4e-16, "kT = 3 eV": 3.5e-15, "kT = 5 eV": 2.3e-14, "kT = 10 eV": 1.2e-13}, "agreement": "Its first level, at 10.48 eV, is 1% above ωB97M-V's vertical ionisation energy without its spin–orbit shift. Its peak is 9% above that on Hartree–Fock's levels, and its rate at kT = 3 eV is 14% above theirs."}, "in_ωB97M-V": {"dipole_moment_D": 0.83, "mean_polarisability_Å³": 13.6}, "atoms_in_ωB97X-D3(BJ)_Å": "Si 0.000 0.000 0.000; F -0.142 1.169 -1.059; Cl -1.119 0.481 1.609; Br 2.096 -0.148 0.568; I -0.766 -2.027 -0.988", "run_times": ["ωB97X-D3(BJ) relaxations of a neutral species, with its vibrations, and its single points in four functionals and with spin–orbit coupling, and its ions at that structure, its Hartree–Fock orbitals and its dipole in small fields, in PySCF (5 atoms): 344 s on 8 vCPUs (AMD EPYC).", "ωB97X-D3(BJ) single points of a neutral and its cation, with the neutral's Hartree–Fock orbitals and G0W0 levels, in PySCF (5 atoms): 90 s on 4 vCPUs (Intel Xeon)."]}